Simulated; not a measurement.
{"formula": "Y3Rh4", "space_group": "R-3", "property": "relaxed structure and formation energy", "method": {"name": "r²SCAN", "program": "dft", "known_error": "On alloys and other crystals with few anions or none in our tests, it missed measured formation enthalpies by 0.05 eV per atom and volumes by 1.5% on average. Its competing phases and elements may have used any of our builds. Put on one zero, their energies agreed within 0.13 meV per atom in nine of ten, but about one magnetic run in fifty ended in another state."}, "notes": ["A learned potential took the relaxation's first steps, and DFT finished it. No distortion of lower symmetry was looked for, except any that an order of spins or orbitals brings, so the crystal may be unstable against one.", "The hull is built from a list of measured and predicted phases of these elements, in the same method. Most of those were relaxed by a learned potential and then loosely by DFT, which in a few left the potential's cell as it was.", "In our tests the cohesive energies of 22 transition metals missed by 0.4 eV per atom on average, and a compound carries its elements' errors in proportion.", "The states at the Fermi level are averaged over about 0.1 eV.", "A label such as Rh1 counts that element's sites, in the structure's order.", "The formation energy is relative to hcp Y (ferromagnetic in r²SCAN, unlike the real metal; the moments lower that metal by about 40 meV per Y atom) and fcc Rh.", "Our list of phases has no other structure of this formula, so none was compared."], "values": {"formation_energy_eV_per_atom": -0.751, "energy_above_hull_meV_per_atom": 80, "cohesive_energy_eV_per_atom": 5.63, "band_gap_eV": 0.0, "states_at_fermi_level_per_eV_per_atom": 0.54, "unenhanced_sommerfeld_coefficient_mJ_per_K2_per_mol_of_atoms": 1.27, "density_g_per_cm3": 8.54, "volume_Å3_per_atom": 18.85, "magnetic_order": "none", "dimensions_of_bonding": 3, "is_polar": false, "nearest_neighbours_Å": {"Y–Rh": 2.77, "Rh–Rh": 2.89}, "neighbours": {"Y": "9 Rh at 2.77 to 3.14 Å and 5 Y (1 at 3.37, 2 at 3.51 and 2 at 3.61 Å)", "Rh1": "6 Y at 2.80 Å and 2 Rh at 2.89 Å", "Rh2": "8 Rh (2 at 2.89 and 6 at 3.09 Å) and 6 Y at 3.03 Å", "Rh3": "7 Y at 2.77 to 3.14 Å and 4 Rh (1 at 3.09, 1 at 3.14 and 2 at 3.15 Å)"}, "lowest_mixture_of_other_formulas": [{"formula": "YRh", "space_group": "Pm-3m", "share_of_atoms": 0.571, "formation_energy_eV_per_atom": -0.874, "structure_is_from": "the Materials Project"}, {"formula": "YRh2", "space_group": "Fd-3m", "share_of_atoms": 0.429, "formation_energy_eV_per_atom": -0.774, "structure_is_from": "the Materials Project"}], "energy_above_that_mixture_meV_per_atom": 80}, "structure": {"cell": {"a": 12.566, "c": 5.789}, "sites": [["Y", "18f", 0.0399, 0.2177, 0.2103], ["Rh", "3a", 0, 0, 0], ["Rh", "3b", 0, 0, 0.5], ["Rh", "18f", 0.0477, 0.2504, 0.6888]], "relaxed_in": "r²SCAN", "before_relaxation": {"source": "a calculated one from the Alexandria database", "space_group": "R-3", "cell": {"a": 12.648, "c": 5.843}, "sites": [["Y", "18f", 0.0405, 0.2182, 0.2093], ["Rh", "3a", 0, 0, 0], ["Rh", "3b", 0, 0, 0.5], ["Rh", "18f", 0.0482, 0.2511, 0.6886]]}}, "notes_on_the_results": {"notes": ["No lower state came from starting with parallel or opposed spins."]}, "run_times": {"relaxation_and_ground_state": ["The learned potential PET-MAD, first guess at the structure, which DFT may not use (14 atoms): 13 s on 4 vCPUs (AMD EPYC).", "r²SCAN single point, 3 runs (14 atoms): from 18 s (135 k-points, light settings) to 32 s (54 k-points, spin-polarised) on 4 vCPUs (Intel Xeon), summing to 70 s.", "r²SCAN single point, 7 runs: from 9 s (14 atoms, 135 k-points, spin-polarised, light settings) to 84 s (28 atoms, 80 k-points, spin-polarised, light settings) on 16 vCPUs (Intel Xeon), summing to 3.7 min.", "r²SCAN relaxation (14 atoms, 135 k-points, 6 steps): 11 s on 16 vCPUs (Intel Xeon).", "r²SCAN single point with band energies (14 atoms, 175 k-points, bands at 156 k-points): 23 s on 16 vCPUs (Intel Xeon).", "Together these used 74 vCPU-minutes."]}}